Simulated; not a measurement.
{"formula": "NaLi3(NH2)4", "space_group": "I-4", "property": "surface energy and band edges", "of": {"face": "(1 1 2)", "terminations": ["NaLiH, with H at 0.09 Å beneath it as cut", "LiH, with LiH at 0.13 Å and NH2 at 0.60 Å beneath it as cut"]}, "method": {"name": "r²SCAN on a slab, with HSE06 for the band edges that are marked so", "program": "dft", "known_error": "In our tests on ten faces, ionisation energies were on average 0.4 eV off in HSE06 and 0.8 in r²SCAN, and up to 1.1 and 1.7 too low (MgO), and seven faces' affinities 0.3 and 0.4 eV off on average, and up to 0.9 and 1.2; the surface energy is untested."}, "notes": ["The cut breaks 6.3 Li–N (2.04 to 2.17 Å) and 2.1 Na–N (2.48 Å) bonds per nm², for the two new faces together.", "The slab's two sides differ, so its energy and stress are their means, and any pair of numbers is in the order of the terminations.", "The slab is bare and stoichiometric. A learned potential (PET-OMat) chose its cut and starting positions, from which r²SCAN relaxed it, with its middle held. A reconstruction may have been missed.", "The remaining notes are on the crystal's structure and ground state.", "The gap in r²SCAN is typically 20 to 30% too narrow, by our tests."], "caution": "Some of these results are doubtful; see the notes after them.", "values": {"mean_surface_energy_J_per_m2": 0.23, "ionisation_energy_eV": [4.24, 4.52], "electron_affinity_eV": [1.04, 1.31], "ionisation_energy_hse06_eV": [4.91, 5.18], "electron_affinity_hse06_eV": [0.74, 1.0], "mean_tensile_surface_stress_averaged_over_directions_N_per_m": -0.1, "outer_atoms_move_out_from_slab_middle_A": [{"Na": -0.3, "Li": -0.32, "H": -0.01}, {"Li": -0.49, "H": 0.18}]}, "structure": {"cell": {"a": 4.993, "c": 11.474}, "sites": [["Na", "2a", 0, 0, 0], ["Li", "2c", 0, 0.5, 0.25], ["Li", "4e", 0, 0, 0.2386], ["N", "8g", 0.2322, 0.2584, 0.3519], ["H", "8g", 0.0771, 0.6767, 0.6383], ["H", "8g", 0.0958, 0.2566, 0.4184]], "relaxed_in": "r²SCAN", "starting_structure": "a calculated one from the Materials Project", "slab": {"atoms": 96, "thickness_A": 18.0, "surface_cell": {"a": 6.74, "b": 7.06, "gamma": 90.0}}}, "ground_state": {"method": "r²SCAN", "program": "dft", "energy_above_hull_meV_per_atom": 0, "magnetic_order": "none"}, "notes_on_the_results": {"notes": ["Relaxing moves H atoms by up to 1.1 Å, so the values are of a face that has rearranged, and may no longer end as it was cut."]}, "run_times": {"this_property": ["The learned potential PET-OMat, first guess at the structure, which DFT may not use (16 atoms): 15 s on 4 vCPUs (AMD EPYC).", "The learned potential PET-OMat, screening and relaxations of candidate slabs, 4 runs (at most 128 atoms): from 4.1 min (1 face) to 20 min (13 faces) on 16 vCPUs, summing to 38 min.", "r²SCAN relaxation in a fixed cell, 4 runs (9 k-points, cell with vacuum): from 33 s (64 atoms, 6 steps) to 77 s (96 atoms, 8 steps) on 16 vCPUs (Intel Xeon), summing to 3.8 min.", "r²SCAN single point, 21 runs: from 5 s (64 atoms, 4 k-points, cell with vacuum) to 9.3 min (160 atoms, 54 k-points, cell with vacuum) on 16 vCPUs, summing to 29 min.", "r²SCAN single point, 4 runs: from 9 s (16 atoms, 63 k-points) to 17 s (32 atoms, 45 k-points) on 4 vCPUs (Intel Xeon), summing to 53 s.", "r²SCAN single point with band energies, 2 runs (96 atoms, 9 k-points, bands at 20 k-points, cell with vacuum): 46 to 87 s each on 16 vCPUs (Intel Xeon).", "r²SCAN single point with band energies, 2 runs (16 atoms, bands at 1 k-point): 5 s (32 k-points) and 8 s (75 k-points) on 4 vCPUs (Intel Xeon).", "HSE06 single point, 3 runs: from 7 s (16 atoms, 32 k-points) to 57 s (64 atoms, 4 k-points, cell with vacuum) on 16 vCPUs (Intel Xeon), summing to 1.9 min.", "Together these used 20 vCPU-hours.", "These runs were for 6 cuts of its faces together."]}}